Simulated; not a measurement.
{"series": "Core levels after a step on hydroxylated monoclinic ZrO₂(001), with 7.5 bridging OH per nm²: M(NMe₂)₄ binds at O–H and loses NMe₂ as HNMe₂", "what_changes": "the central atom M", "about": "These values are gathered from the members' own records, and the series may have further members that aren't given here. A pair of members is compared in the methods that have both. The methods disagree on it if two put it in opposite orders, each by more than any stated margin, and it's otherwise too close to tell if one is within that margin. Signs are counted likewise. A percentage is null where the mean size is within the margin. Agreement between methods doesn't show that they're right.", "quantities": [{"quantity": "N 1s binding energy from the clean face's vacuum level, in eV", "methods_and_checks": ["Plane-wave PAW DFT in VASP 6.6.1, as the difference of total energies with and without a core hole, corrected on a surface for the hole's periodic images. Each functional takes the same structure, which r²SCAN+rVV10 in our DFT code relaxed, mostly from a learned potential's proposal. Each element's binding energies are tied to one measured line, so the functionals' agreement on their size shows little, and it's their changes between members that test them. The runs have a frozen core, and on our test molecules r²SCAN's 2p shifts of Al, Si, P and S were on average 6 to 7% larger than all-electron PySCF's, by up to 0.6 eV, and some metals' were off by as large a share or more. A small shift whose initial- and final-state parts nearly cancel can be off by a larger one. A member with unlike atoms of an element gives the sort that its note names. Unless the quantity names an element, that atom can be of another element from one member to the next, as the one that binds comes first. Outside metals each face has its own zero, its vacuum level, so a change of binding energy between faces includes that of their potentials, and spectra wouldn't show it as it stands. Members can differ in their site and coverage, and their own records have the known errors."], "members": [{"member": "Hf", "note": "1s of N in C6H18HfN3, bonded to 2 C and Hf, and to Zr of the surface; its sort is unchecked against measurements", "r²SCAN": 402.82, "HSE06": 402.92, "PBEsol": 402.96}, {"member": "Zr", "note": "1s of N in C6H18N3Zr, bonded to 2 C and Zr, and to Zr of the surface; its own record has a doubt; its sort is unchecked against measurements", "r²SCAN": 402.81, "HSE06": 402.91, "PBEsol": 402.95}], "agreement": {"margin": 0.1, "all methods": {"on_each_member's_sign": {"agree": 2, "disagree": 0}, "on_each_pair's_order": {"agree": 0, "disagree": 0, "too_close_to_tell": 1}}, "HSE06 against r²SCAN": {"on_each_member's_sign": {"agree": 2, "disagree": 0}, "on_each_pair's_order": {"agree": 0, "disagree": 0, "too_close_to_tell": 1}, "mean_difference": 0.1, "mean_absolute_difference_as_percent_of_the_mean_size": 0.0, "mean_absolute_difference_in_changes_between_members_as_percent_of_their_mean_size": null}, "PBEsol against r²SCAN": {"on_each_member's_sign": {"agree": 2, "disagree": 0}, "on_each_pair's_order": {"agree": 0, "disagree": 0, "too_close_to_tell": 1}, "mean_difference": 0.14, "mean_absolute_difference_as_percent_of_the_mean_size": 0.0, "mean_absolute_difference_in_changes_between_members_as_percent_of_their_mean_size": null}}}, {"quantity": "C 1s binding energy from the clean face's vacuum level, in eV", "methods_and_checks": ["Plane-wave PAW DFT in VASP 6.6.1, as the difference of total energies with and without a core hole, corrected on a surface for the hole's periodic images. Each functional takes the same structure, which r²SCAN+rVV10 in our DFT code relaxed, mostly from a learned potential's proposal. Each element's binding energies are tied to one measured line, so the functionals' agreement on their size shows little, and it's their changes between members that test them. The runs have a frozen core, and on our test molecules r²SCAN's 2p shifts of Al, Si, P and S were on average 6 to 7% larger than all-electron PySCF's, by up to 0.6 eV, and some metals' were off by as large a share or more. A small shift whose initial- and final-state parts nearly cancel can be off by a larger one. A member with unlike atoms of an element gives the sort that its note names. Unless the quantity names an element, that atom can be of another element from one member to the next, as the one that binds comes first. Outside metals each face has its own zero, its vacuum level, so a change of binding energy between faces includes that of their potentials, and spectra wouldn't show it as it stands. Members can differ in their site and coverage, and their own records have the known errors."], "members": [{"member": "Hf", "note": "1s of C in C6H18HfN3, bonded to 3 H and N; its sort is unchecked against measurements", "r²SCAN": 290.32, "HSE06": 290.35, "PBEsol": 290.29}, {"member": "Zr", "note": "1s of C in C6H18N3Zr, bonded to 3 H and N; its own record has a doubt; its sort is unchecked against measurements", "r²SCAN": 290.43, "HSE06": 290.48, "PBEsol": 290.38}], "agreement": {"margin": 0.1, "all methods": {"on_each_member's_sign": {"agree": 2, "disagree": 0}, "on_each_pair's_order": {"agree": 0, "disagree": 0, "too_close_to_tell": 1}}, "HSE06 against r²SCAN": {"on_each_member's_sign": {"agree": 2, "disagree": 0}, "on_each_pair's_order": {"agree": 1, "disagree": 0}, "mean_difference": 0.04, "mean_absolute_difference_as_percent_of_the_mean_size": 0.0, "mean_absolute_difference_in_changes_between_members_as_percent_of_their_mean_size": 18.2}, "PBEsol against r²SCAN": {"on_each_member's_sign": {"agree": 2, "disagree": 0}, "on_each_pair's_order": {"agree": 0, "disagree": 0, "too_close_to_tell": 1}, "mean_difference": -0.04, "mean_absolute_difference_as_percent_of_the_mean_size": 0.0, "mean_absolute_difference_in_changes_between_members_as_percent_of_their_mean_size": 18.2}}}, {"quantity": "shift from the substrate's own line, of a surface atom that the species has changed, in eV", "methods_and_checks": ["Plane-wave PAW DFT in VASP 6.6.1, as the difference of total energies with and without a core hole, corrected on a surface for the hole's periodic images. Each functional takes the same structure, which r²SCAN+rVV10 in our DFT code relaxed, mostly from a learned potential's proposal. Each element's binding energies are tied to one measured line, so the functionals' agreement on their size shows little, and it's their changes between members that test them. The runs have a frozen core, and on our test molecules r²SCAN's 2p shifts of Al, Si, P and S were on average 6 to 7% larger than all-electron PySCF's, by up to 0.6 eV, and some metals' were off by as large a share or more. A small shift whose initial- and final-state parts nearly cancel can be off by a larger one. A member with unlike atoms of an element gives the sort that its note names. Unless the quantity names an element, that atom can be of another element from one member to the next, as the one that binds comes first. Outside metals each face has its own zero, its vacuum level, so a change of binding energy between faces includes that of their potentials, and spectra wouldn't show it as it stands. Members can differ in their site and coverage, and their own records have the known errors."], "members": [{"member": "Hf", "note": "1s of surface O bonded to 2 Zr, and to Hf of the species; its sort is unchecked against measurements", "r²SCAN": -0.38, "HSE06": -0.4, "PBEsol": -0.39}, {"member": "Zr", "note": "1s of surface O bonded to 2 Zr, and to Zr of the species; its own record has a doubt; its sort is unchecked against measurements", "r²SCAN": -0.43, "HSE06": -0.43, "PBEsol": -0.42}], "agreement": {"margin": 0.1, "all methods": {"on_each_member's_sign": {"agree": 2, "disagree": 0}, "on_each_pair's_order": {"agree": 0, "disagree": 0, "too_close_to_tell": 1}}, "HSE06 against r²SCAN": {"on_each_member's_sign": {"agree": 2, "disagree": 0}, "on_each_pair's_order": {"agree": 0, "disagree": 0, "too_close_to_tell": 1}, "mean_difference": -0.01, "mean_absolute_difference_as_percent_of_the_mean_size": 2.5, "mean_absolute_difference_in_changes_between_members_as_percent_of_their_mean_size": null}, "PBEsol against r²SCAN": {"on_each_member's_sign": {"agree": 2, "disagree": 0}, "on_each_pair's_order": {"agree": 0, "disagree": 0, "too_close_to_tell": 1}, "mean_difference": 0.0, "mean_absolute_difference_as_percent_of_the_mean_size": 2.5, "mean_absolute_difference_in_changes_between_members_as_percent_of_their_mean_size": null}}}]}